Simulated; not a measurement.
{"formula": "Na2Ni(SeO4)2·2H2O", "space_group": "P-1", "property": "phonon spectrum", "method": {"name": "harmonic phonons by finite displacements in r²SCAN+U", "program": "The DFT code for the forces and phonopy 4.13 for the interpolation, with our own scripts for the force constants and sums", "known_error": "In our tests of r²SCAN on magnetic insulators, mostly with a U, the highest optical frequency at Γ, without any longitudinal shift, was typically 1% from the measured one and at worst 35% (17 crystals), and the entropy, which lacks the spins' part, up to 22% too low (4)."}, "notes": ["The force constants are from frozen waves at 8 distinct wavevectors, on a superlattice that is at least 10 Å across.", "The LO–TO splitting is from Born charges and ε∞ found by perturbation theory with PBEsol+U, on the crystal as relaxed in PBEsol+U, with a U of 6.2 eV on Ni, so the longitudinal modes and the highest frequency are less sure than the rest.", "The optical frequencies at Γ are without the shift of the longitudinal modes.", "The sums over the modes are given whether or not the crystal survives to each temperature, and leave out anharmonicity, thermal expansion and the spins' part.", "An instability between the calculated wavevectors could be missed, as could a weak one to a uniform strain.", "The Debye temperature is that of a Debye spectrum with the same mean frequency, and can lie far from the usual one, which rests on the sound waves.", "The dispersion's lines are in the reciprocal axes of the conventional cell, and run from Γ up to the wave that doubles the primitive cell. A point with * is interpolated, which is least sure for the lowest branches, and can make a real mode imaginary. At ζ = 0 the longitudinal modes have their shift for that direction.", "Wavevectors q are in the reciprocal axes of the conventional cell.", "The remaining notes are on the crystal's structure and ground state.", "In our tests on oxides of divalent Mn or Ni, the gap in r²SCAN with a U was mostly too narrow, by up to 1.8 eV.", "r²SCAN+U can choose the wrong magnetic order, or give one to a crystal that really has none."], "values": {"has_imaginary_modes": false, "highest_frequency_cm-1": 3480, "optical_frequencies_at_gamma_cm-1": [82, 92, 100, 104, 120, 133, 137, 142, 159, 160, 164, 171, 180, 206, 215, 222, 232, 241, 256, 279, 283, 302, 337, 347, 357, 368, 388, 405, 422, 431, 440, 441, 452, 469, 646, 650, 761, 786, 804, 806, 819, 830, 848, 850, 859, 909, 919, 930, 1640, 1712, 3303, 3311, 3396, 3409], "highest_longitudinal_frequency_at_gamma_cm-1": 3480, "frequencies_at_zone_boundary_cm-1": {"q = (0, 1/2, 1/2)": [50, 63, 92, 100, 100, 111, 116, 123, 128, 135, 141, 150, 152, 169, 171, 179, 190, 198, 220, 239, 249, 271, 275, 295, 298, 336, 340, 364, 369, 394, 408, 414, 423, 446, 459, 460, 486, 648, 651, 764, 798, 808, 828, 833, 840, 840, 851, 876, 899, 915, 954, 1640, 1710, 3304, 3341, 3396, 3420], "q = (0, 0, 1/2)": [51, 53, 74, 81, 95, 103, 110, 123, 125, 141, 148, 153, 163, 165, 173, 181, 208, 214, 228, 231, 240, 268, 276, 290, 294, 339, 343, 359, 379, 394, 406, 409, 435, 436, 450, 456, 474, 649, 651, 773, 781, 805, 808, 828, 834, 858, 862, 890, 902, 926, 927, 1645, 1712, 3302, 3316, 3397, 3441], "q = (0, 1/2, 0)": [53, 75, 85, 98, 102, 105, 112, 120, 132, 136, 138, 142, 151, 171, 176, 180, 187, 204, 211, 234, 248, 258, 276, 288, 305, 339, 345, 357, 381, 388, 417, 419, 430, 435, 446, 464, 488, 646, 653, 779, 784, 802, 808, 824, 835, 851, 852, 886, 917, 922, 940, 1640, 1711, 3309, 3316, 3417, 3427], "q = (1/2, 1/2, 0)": [73, 79, 88, 89, 103, 111, 112, 129, 133, 141, 149, 151, 152, 166, 176, 187, 190, 217, 224, 225, 238, 252, 288, 289, 303, 334, 341, 368, 376, 398, 413, 419, 431, 440, 446, 449, 472, 648, 650, 762, 803, 819, 820, 834, 844, 847, 848, 874, 907, 920, 942, 1642, 1715, 3306, 3311, 3402, 3413], "q = (1/2, 0, 0)": [79, 81, 95, 100, 112, 120, 122, 126, 131, 134, 146, 150, 152, 167, 172, 182, 187, 199, 210, 225, 240, 252, 284, 290, 307, 337, 347, 356, 369, 407, 414, 422, 435, 436, 448, 452, 483, 651, 653, 772, 780, 813, 815, 823, 849, 850, 858, 883, 913, 915, 930, 1642, 1716, 3304, 3321, 3401, 3421], "q = (1/2, 0, 1/2)": [85, 88, 92, 95, 107, 117, 118, 133, 134, 141, 148, 150, 152, 180, 182, 187, 193, 199, 208, 222, 241, 252, 272, 294, 299, 340, 341, 366, 371, 402, 404, 420, 424, 448, 452, 460, 477, 653, 656, 763, 786, 802, 818, 824, 836, 854, 876, 876, 902, 912, 934, 1643, 1714, 3304, 3327, 3397, 3415], "q = (1/2, 1/2, 1/2)": [88, 88, 92, 98, 102, 114, 116, 119, 133, 140, 141, 149, 150, 170, 177, 187, 202, 217, 225, 230, 236, 264, 272, 293, 300, 332, 356, 368, 370, 402, 407, 408, 432, 435, 448, 452, 474, 647, 650, 780, 786, 810, 817, 822, 836, 854, 868, 878, 898, 913, 946, 1644, 1713, 3303, 3319, 3398, 3415]}, "dispersion_cm-1": {"(ζ, 0, 0)": {"ζ = 0": [0, 0, 0, 82, 92, 100, 104, 120, 133, 137, 142, 159, 162, 164, 174, 186, 206, 216, 222, 241, 250, 256, 282, 283, 308, 340, 347, 357, 370, 389, 416, 430, 431, 440, 447, 452, 470, 650, 655, 761, 795, 806, 809, 830, 847, 850, 859, 880, 912, 919, 931, 1641, 1712, 3303, 3322, 3396, 3427], "ζ = 1/4*": [39, 48, 84, 91, 103, 109, 117, 126, 130, 134, 144, 147, 156, 160, 177, 182, 208, 210, 223, 226, 238, 254, 281, 289, 307, 339, 346, 361, 366, 399, 413, 424, 432, 443, 447, 452, 476, 651, 653, 765, 788, 809, 814, 827, 849, 850, 858, 883, 907, 923, 928, 1641, 1714, 3303, 3321, 3398, 3424], "ζ = 1/2": [79, 81, 95, 100, 112, 120, 122, 126, 131, 134, 146, 150, 152, 167, 172, 182, 187, 199, 210, 225, 240, 252, 284, 290, 307, 337, 347, 356, 369, 407, 414, 422, 435, 436, 448, 452, 483, 651, 653, 772, 780, 813, 815, 823, 849, 850, 858, 883, 913, 915, 930, 1642, 1716, 3304, 3321, 3401, 3421]}, "(0, ζ, 0)": {"ζ = 0": [0, 0, 0, 82, 92, 103, 104, 120, 137, 139, 142, 159, 164, 169, 178, 182, 206, 215, 222, 234, 244, 256, 283, 289, 307, 340, 347, 357, 369, 389, 405, 428, 431, 440, 452, 466, 475, 650, 656, 761, 793, 806, 806, 830, 841, 850, 859, 885, 910, 919, 941, 1642, 1712, 3303, 3322, 3396, 3476], "ζ = 1/4*": [39, 48, 72, 91, 95, 105, 107, 121, 127, 130, 139, 151, 160, 172, 176, 183, 194, 207, 225, 237, 240, 259, 282, 289, 303, 337, 345, 360, 376, 391, 408, 420, 431, 439, 447, 470, 480, 648, 654, 766, 791, 803, 809, 827, 840, 852, 853, 886, 914, 920, 941, 1641, 1711, 3305, 3320, 3403, 3456], "ζ = 1/2": [53, 75, 85, 98, 102, 105, 112, 120, 132, 136, 138, 142, 151, 171, 176, 180, 187, 204, 211, 234, 248, 258, 276, 288, 305, 339, 345, 357, 381, 388, 417, 419, 430, 435, 446, 464, 488, 646, 653, 779, 784, 802, 808, 824, 835, 851, 852, 886, 917, 922, 940, 1640, 1711, 3309, 3316, 3417, 3427]}, "(0, 0, ζ)": {"ζ = 0": [0, 0, 0, 82, 92, 104, 108, 126, 134, 137, 142, 159, 162, 164, 173, 194, 206, 219, 222, 233, 248, 256, 282, 283, 303, 338, 347, 357, 376, 389, 405, 431, 435, 440, 446, 452, 470, 647, 650, 761, 788, 806, 807, 830, 833, 850, 859, 887, 909, 919, 938, 1646, 1712, 3303, 3316, 3396, 3447], "ζ = 1/4*": [34, 35, 61, 81, 87, 101, 113, 127, 129, 139, 142, 155, 163, 165, 174, 189, 209, 216, 225, 231, 242, 263, 279, 285, 299, 337, 347, 358, 377, 391, 404, 422, 435, 437, 449, 453, 472, 648, 651, 766, 785, 806, 807, 829, 834, 855, 859, 889, 907, 920, 934, 1645, 1712, 3302, 3316, 3397, 3444], "ζ = 1/2": [51, 53, 74, 81, 95, 103, 110, 123, 125, 141, 148, 153, 163, 165, 173, 181, 208, 214, 228, 231, 240, 268, 276, 290, 294, 339, 343, 359, 379, 394, 406, 409, 435, 436, 450, 456, 474, 649, 651, 773, 781, 805, 808, 828, 834, 858, 862, 890, 902, 926, 927, 1645, 1712, 3302, 3316, 3397, 3441]}}, "density_of_states": {"bin_width_cm-1": 200, "percent_of_modes": [29, 23, 13, 7, 18, 0, 0, 0, 4, 0, 0, 0, 0, 0, 0, 0, 5, 2]}, "mean_frequency_cm-1": 657, "mean_frequency_by_element_cm-1": {"Na": 161, "Ni": 212, "H": 1699, "Se": 335, "O": 448}, "debye_temperature_of_the_mean_frequency_K": 1260, "widest_gap_cm-1": 1586, "branch_groups": [{"branches": 25, "range_cm-1": [0, 318], "kinetic_energy_percent": {"O": 50, "Na": 24, "Se": 14, "Ni": 10}}, {"branches": 4, "range_cm-1": [332, 381], "kinetic_energy_percent": {"O": 92}}, {"branches": 8, "range_cm-1": [388, 488], "kinetic_energy_percent": {"O": 80, "Se": 12}}, {"branches": 2, "range_cm-1": [646, 661], "kinetic_energy_percent": {"H": 89, "O": 10}}, {"branches": 12, "range_cm-1": [761, 955], "kinetic_energy_percent": {"O": 58, "H": 31, "Se": 11}}, {"branches": 1, "range_cm-1": [1640, 1647], "kinetic_energy_percent": {"H": 94}}, {"branches": 1, "range_cm-1": [1710, 1716], "kinetic_energy_percent": {"H": 94}}, {"branches": 2, "range_cm-1": [3302, 3355], "kinetic_energy_percent": {"H": 94}}, {"branches": 2, "range_cm-1": [3394, 3480], "kinetic_energy_percent": {"H": 94}}], "zero_point_energy_meV_per_atom": 122.1, "vibrational_free_energy_meV_per_atom": {"50 K": 122, "100 K": 120, "200 K": 112, "298 K": 96, "600 K": 20, "1000 K": -131}, "vibrational_entropy_J_per_K_mol_atoms": {"50 K": 1.3, "100 K": 4.9, "200 K": 11.9, "298 K": 17.7, "600 K": 30.5, "1000 K": 41.5}, "isochoric_heat_capacity_J_per_K_mol_atoms": {"50 K": 3.0, "100 K": 7.4, "200 K": 12.9, "298 K": 16.1, "600 K": 20.4, "1000 K": 22.3}, "isochoric_specific_heat_at_298_K_J_per_g_K": 0.715, "mean_on_site_force_constant_N_per_m": {"Na": 42, "Ni": 204, "H": 254, "Se": 942, "O": 324}, "rms_displacement_along_one_axis_at_298_K_Å": {"Na": 0.143, "Ni": 0.09, "H": 0.162, "Se": 0.087, "O": 0.114}, "rms_displacement_along_one_axis_at_0_K_Å": {"Na": 0.073, "Ni": 0.043, "H": 0.133, "Se": 0.038, "O": 0.064}, "rms_displacement_by_axis_at_298_K_Å": {"Na": {"a": 0.125, "b": 0.13, "c": 0.163}, "Ni": {"a": 0.087, "b": 0.093, "c": 0.09}, "H": {"a": 0.175, "b": 0.173, "c": 0.151}, "Se": {"a": 0.081, "b": 0.09, "c": 0.09}, "O": {"a": 0.112, "b": 0.115, "c": 0.114}}}, "structure": {"cell": {"a": 5.49, "b": 5.918, "c": 7.148, "alpha": 108.65, "beta": 98.62, "gamma": 107.43}, "sites": [["Na", "2i", 0.3408, 0.7164, 0.2499], ["Ni", "1a", 0, 0, 0], ["H", "2i", 0.0835, 0.1523, 0.7053], ["H", "2i", 0.1385, 0.1245, 0.3886], ["Se", "2i", 0.3313, 0.669, 0.761], ["O", "2i", 0.0704, 0.9602, 0.2699], ["O", "2i", 0.0819, 0.6661, 0.8685], ["O", "2i", 0.2849, 0.367, 0.6285], ["O", "2i", 0.3504, 0.834, 0.617], ["O", "2i", 0.3956, 0.226, 0.0494]], "relaxed_in": "r²SCAN+U (U = 2.4 eV on Ni)", "starting_structure": "a measured one from the Crystallography Open Database"}, "ground_state": {"method": "r²SCAN+U", "program": "dft", "energy_above_hull_meV_per_atom": 0, "magnetic_order": "antiferromagnetic"}, "notes_on_the_results": {"notes": ["The zone's boundary is listed only where a wave doubles the cell. The softest mode there has 39% of its kinetic energy on O, 38% on Se and 18% on Ni, and moves the atoms mostly along a. O moves furthest.", "The forces are those of its calculated antiferromagnetic order at 0 K."]}, "run_times": {"this_property": ["r²SCAN+U single point, 279 runs (spin-polarised): from 15 s (38 atoms, 32 k-points) to 69 s (76 atoms, 16 k-points) on 16 vCPUs, summing to 2.4 h.", "PBEsol+U single point, 2 runs (38 atoms, spin-polarised): 11 s (30 k-points) and 27 s (112 k-points) on 16 vCPUs (AMD EPYC).", "PBEsol+U relaxation (38 atoms, 30 k-points, spin-polarised, 7 steps): 26 s on 16 vCPUs (AMD EPYC).", "PBEsol+U single point with band energies, 2 runs (38 atoms, 112 k-points, spin-polarised): 31 s (bands at 29 k-points) and 61 s (bands at 117 k-points) on 16 vCPUs (AMD EPYC).", "PBEsol+U DFPT permittivity and Born charges with their ground state (38 atoms, 24 k-points, further k-points of its own for the field's response, spin-polarised): 69 s on 16 vCPUs (AMD EPYC).", "phonopy, phonon spectrum and thermal properties from given force constants (19 atoms): 10 s on 4 vCPUs (AMD EPYC).", "phonopy, phonon density of states from given force constants (19 atoms): 5 s on 4 vCPUs (AMD EPYC).", "phonopy, phonon dispersion from given force constants (19 atoms): 2 s on 4 vCPUs (AMD EPYC).", "Together these used 40 vCPU-hours."]}}